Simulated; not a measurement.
{"formula": "K4ZnAs2", "space_group": "R-3m", "property": "lattice thermal conductivity", "of": {"temperature_K": 300}, "method": {"name": "the phonons' Boltzmann equation with three-phonon, four-phonon and isotope scattering, and wave-like tunnelling between branches, on forces from r²SCAN+rVV10", "program": "The DFT code, phono3py 4.13 and FourPhonon 1.3, with our own scripts for the force constants", "known_error": "In our test of r²SCAN near 300 K on 44 crystals that are bonded in three dimensions, it lay typically 13% above single crystals' measured values and 50% above polycrystals', and one in ten was off by a factor of 2."}, "notes": ["The conductivity is a mean over directions, for the perfect lattice as it is at 0 K, whether or not that survives to this temperature.", "The force constants were fitted to the forces in 114 randomly displaced supercells, with Born charges found by perturbation theory with r²SCAN.", "The strongest bonds set the cubic forces' share, which says little of a loosely held atom.", "The carriers' medians are weighted by the heat that each mode carries, and that of the free path needn't be the product of the other two. These medians follow whichever modes still carry the heat, so more scattering can raise them.", "Branches are counted from the lowest at each wavevector.", "The phonons' mesh has 1,521 wavevectors, and a listed mode's share of the heat is that of all its equivalent wavevectors together. The modes nearest Γ also stand for the longer waves that the mesh misses, so their shares, and those of the lowest frequencies, depend on the mesh.", "Tunnelling between branches is in the conductivity, and is left out of the shares of the heat and of the medians.", "An element's sites are numbered in the order in which the structure lists them.", "Wavevectors q are in the reciprocal axes of the conventional cell.", "The remaining notes are on the crystal's structure and ground state.", "The gap in r²SCAN+rVV10 is typically 20 to 30% too narrow, by our tests."], "values": {"conductivity_W_per_m_K": 1.3, "conductivity_by_axis_W_per_m_K": {"a": 1.4, "b": 1.4, "c": 1.1}, "isotopically_pure_conductivity_W_per_m_K": 1.3, "conductivity_in_100_nm_grains_W_per_m_K": 1.1, "conductivity_by_axis_within_one_100_nm_grain_W_per_m_K": {"a": 1.2, "b": 1.2, "c": 0.89}, "frequency_below_which_heat_is_carried_in_100_nm_grains_cm-1": {"50%": 39, "90%": 86}, "percent_of_heat_by_the_lowest_three_branches_in_100_nm_grains": 62, "lattice_thermal_diffusivity_mm2_per_s": 1.2, "isochoric_heat_capacity_MJ_per_m3_K": 1.13, "heat_carriers": {"median_free_path_nm": 14, "median_speed_km_per_s": 1.9, "median_lifetime_ps": 6.8, "percent_of_heat_capacity_that_carries_half_the_heat": 1.8}, "frequency_below_which_heat_is_carried_cm-1": {"50%": 35, "90%": 78}, "percent_of_heat_by_frequency_cm-1": {"0 to 20": 24, "20 to 40": 35, "40 to 60": 21, "60 to 80": 10, "80 to 100": 4, "100 to 120": 3, "over 120": 2}, "percent_of_heat_by_branch": {"1": 26, "2": 24, "3": 19, "4": 9, "5": 6, "6": 6, "7 to 21": 11}, "modes_that_carry_the_most_heat": [{"branch": 3, "at": "q = (1/13, 0, 0)", "equivalent_wavevectors": 6, "frequency_cm-1": 19, "speed_km_per_s": 3.5, "lifetime_ps": 35, "percent_of_heat": 4.5}, {"branch": 2, "at": "q = (1/13, 0, 0)", "equivalent_wavevectors": 6, "frequency_cm-1": 11, "speed_km_per_s": 2.0, "lifetime_ps": 74, "percent_of_heat": 3.2}, {"branch": 3, "at": "q = (0, 1/13, 1/3)", "equivalent_wavevectors": 6, "frequency_cm-1": 22, "speed_km_per_s": 3.2, "lifetime_ps": 25, "percent_of_heat": 2.2}, {"branch": 2, "at": "q = (1/13, 1/13, 1/3)", "equivalent_wavevectors": 12, "frequency_cm-1": 20, "speed_km_per_s": 2.7, "lifetime_ps": 21, "percent_of_heat": 2.1}, {"branch": 1, "at": "q = (1/13, 0, 1/3)", "equivalent_wavevectors": 6, "frequency_cm-1": 12, "speed_km_per_s": 1.9, "lifetime_ps": 58, "percent_of_heat": 1.8}, {"branch": 3, "at": "q = (0, 0, 1/3)", "equivalent_wavevectors": 2, "frequency_cm-1": 18, "speed_km_per_s": 4.1, "lifetime_ps": 34, "percent_of_heat": 1.6}, {"branch": 3, "at": "q = (1/13, 0, 1/3)", "equivalent_wavevectors": 6, "frequency_cm-1": 22, "speed_km_per_s": 3.2, "lifetime_ps": 19, "percent_of_heat": 1.6}, {"branch": 2, "at": "q = (1/13, 0, 1/3)", "equivalent_wavevectors": 6, "frequency_cm-1": 16, "speed_km_per_s": 2.4, "lifetime_ps": 31, "percent_of_heat": 1.5}], "heat_capacity_weighted_anharmonic_linewidth_percent_of_frequency": 3.5, "cubic_forces_at_classical_thermal_displacements_percent_of_harmonic": 27, "four_phonon_percent_of_heat_carrying_phonons_scattering": 11, "tunnelling_percent_of_conductivity": 9}, "structure": {"cell": {"a": 5.69, "c": 26.706}, "sites": [["K", "6c", 0, 0, 0.2085], ["K", "6c", 0, 0, 0.3829], ["Zn", "3a", 0, 0, 0], ["As", "6c", 0, 0, 0.0854]], "relaxed_in": "r²SCAN+rVV10", "starting_structure": "a measured one from the Crystallography Open Database"}, "ground_state": {"method": "r²SCAN+rVV10", "program": "dft", "energy_above_hull_meV_per_atom": 0, "magnetic_order": "none"}, "notes_on_the_results": {"notes": ["The conductivity would be 12% higher without four-phonon scattering, and 1% lower in the relaxation-time approximation.", "Our own correction for the longest sound waves, which phono3py's mesh samples poorly, gives 9% of the conductivity.", "The grains' walls are taken to scatter every phonon. The conductivity in grains includes 0.12 W/(m K) of tunnelling, which was calculated again with the walls' scattering added to the modes' widths. The values by axis within one grain include tunnelling.", "Tunnelling isn't calculated again for the mean values without four-phonon scattering and with one isotope of each element, but is held at 0.12 W/(m K).", "By the fitted force constants, the lowest optical mode at Γ is 38 cm⁻¹, moving the atoms mostly perpendicular to c, with 67% of its kinetic energy on As and 33% on K (17% on K1 and 16% on K2); and the lowest mode of the waves that double the cell, at q = (0, 0, 3/2), is 20 cm⁻¹, moving the atoms mostly perpendicular to c, with 58% of its kinetic energy on As and 42% on K (28% on K1 and 14% on K2). Under 40 cm⁻¹ the fit can be off by tens of cm⁻¹, and can hide a weak instability. A mode can be low because its atoms are heavy, so these shares needn't show which atom is held most loosely.", "A separate calculation of its harmonic spectrum, by frozen waves, found no imaginary mode at its own wavevectors."]}, "run_times": {"this_property": ["Drawing of randomly displaced supercells: 1 s on 4 vCPUs (AMD EPYC).", "r²SCAN+rVV10 single point, 84 runs: from 7 s to 15 s (both of those: 35 atoms, 2×2×2 k-mesh) on 16 vCPUs (AMD EPYC), summing to 14 min.", "r²SCAN+rVV10 single point, 34 runs: from 14 s (21 atoms, 2×2×2 k-mesh) to 30 s (28 atoms, 6 k-points) on 4 vCPUs (AMD EPYC), summing to 12 min.", "r²SCAN DFPT permittivity and Born charges with their ground state (7 atoms, 108 k-points, further k-points of its own for the field's response): 25 s on 16 vCPUs (AMD EPYC).", "phono3py and FourPhonon, phonon Boltzmann transport with three-phonon scattering and randomly sampled four-phonon processes, after a fit of force constants to given forces (7 atoms, 1,521 three-phonon q-points): 3.9 min on 16 vCPUs (AMD EPYC).", "Together these used 5.8 vCPU-hours."]}}